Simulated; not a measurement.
{"formula": "Ba2PtZn6Al", "space_group": "R-3m", "property": "relaxed structure and formation energy", "method": {"name": "r²SCAN", "program": "dft", "known_error": "On alloys and other crystals with few anions or none in our tests, it missed measured formation enthalpies by 0.05 eV per atom and volumes by 1.5% on average. Its competing phases and elements may have used any of our builds. Put on one zero, their energies agreed within 0.13 meV per atom in nine of ten, but about one magnetic run in fifty ended in another state."}, "notes": ["The values with spin–orbit coupling rest on a further run, with no atom moved. All the others leave it out.", "The hull is built from a list of measured and predicted phases of these elements, in the same method. Most of those were relaxed by a learned potential and then loosely by DFT, which in a few left the potential's cell as it was.", "In our tests the cohesive energies of 22 transition metals missed by 0.4 eV per atom on average, and a compound carries its elements' errors in proportion.", "The states at the Fermi level are averaged over about 0.1 eV.", "The formation energy is relative to bcc Ba, fcc Pt, hcp Zn and fcc Al.", "Our list of phases has no other structure of this formula, so none was compared."], "values": {"formation_energy_eV_per_atom": -0.366, "energy_above_hull_meV_per_atom": 89, "cohesive_energy_eV_per_atom": 2.58, "band_gap_eV": 0.0, "states_at_fermi_level_per_eV_per_atom": 0.43, "unenhanced_sommerfeld_coefficient_mJ_per_K2_per_mol_of_atoms": 1.01, "density_g_per_cm3": 6.55, "volume_Å3_per_atom": 22.52, "magnetic_order": "none", "formation_energy_with_spin_orbit_eV_per_atom": -0.363, "band_gap_with_spin_orbit_eV": 0.0, "states_at_fermi_level_with_spin_orbit_per_eV_per_atom": 0.43, "dimensions_of_bonding": 3, "is_polar": false, "nearest_neighbours_Å": {"Pt–Zn": 2.46, "Zn–Al": 2.6, "Ba–Zn": 3.46}, "neighbours": {"Ba": "12 Zn (3 at 3.46, 6 at 3.63 and 3 at 3.64 Å), 1 Pt at 3.66 Å, 3 Al at 3.89 Å and 3 Ba at 4.07 Å", "Pt": "6 Zn at 2.46 Å and 2 Ba at 3.66 Å", "Zn": "1 Pt at 2.46 Å, 1 Al at 2.60 Å, 4 Zn (2 at 2.62 and 2 at 2.87 Å) and 4 Ba (1 at 3.46, 2 at 3.63 and 1 at 3.64 Å)", "Al": "6 Zn at 2.60 Å and 6 Ba at 3.89 Å [icosahedron]"}, "lowest_mixture_of_other_formulas": [{"formula": "BaZn5", "space_group": "Cmcm", "share_of_atoms": 0.72, "formation_energy_eV_per_atom": -0.26, "structure_is_from": "the Materials Project"}, {"formula": "BaPtAl", "space_group": "P2_13", "share_of_atoms": 0.18, "formation_energy_eV_per_atom": -0.92, "structure_is_by_analogy": true}, {"formula": "BaPt2Al2", "space_group": "P2_1/c", "share_of_atoms": 0.1, "formation_energy_eV_per_atom": -1.024, "structure_is_by_analogy": true}], "energy_above_that_mixture_meV_per_atom": 89}, "structure": {"cell": {"a": 6.629, "c": 17.758}, "sites": [["Ba", "6c", 0, 0, 0.206], ["Pt", "3a", 0, 0, 0], ["Zn", "18h", 0.1319, 0.8681, 0.619], ["Al", "3b", 0, 0, 0.5]], "relaxed_in": "r²SCAN", "before_relaxation": {"source": "a calculated one from the Alexandria database", "space_group": "C2/m", "cell": {"a": 11.741, "b": 6.599, "c": 7.266, "beta": 123.78}, "sites": [["Ba", "4i", 0.2132, 0, 0.6247], ["Pt", "2a", 0, 0, 0], ["Zn", "4i", 0.2492, 0, 0.1469], ["Zn", "8j", 0.0545, 0.2932, 0.8464], ["Al", "2d", 0, 0.5, 0.5]]}}, "notes_on_the_results": {"notes": ["DFT reaches this structure both by itself and after a learned potential has taken the relaxation's first steps. No distortion of lower symmetry was looked for, except any that an order of spins or orbitals brings, so the crystal may be unstable against one.", "The crystal's relaxation began in space group C2/m with 10 atoms in the primitive cell, and ended within 0.03 Å of the higher symmetry of space group R-3m.", "No lower state came from starting with parallel spins."]}, "run_times": {"relaxation_and_ground_state": ["The learned potential PET-MAD, first guess at the structure, which DFT may not use (10 atoms): 12 s on 4 vCPUs (AMD EPYC).", "r²SCAN single point, 3 runs (10 atoms): from 10 s (144 k-points, light settings) to 26 s (48 k-points, spin-polarised) on 4 vCPUs, summing to 61 s.", "r²SCAN single point, 2 runs (10 atoms, 144 k-points, spin-polarised, light settings): 6 to 17 s each on 16 vCPUs.", "r²SCAN relaxation, 3 runs (10 atoms): from 16 s (4×4×4 k-mesh, 5 steps) to 25 s (384 k-points, 3 steps) on 16 vCPUs, summing to 62 s.", "r²SCAN single point with band energies (10 atoms, 192 k-points, bands at 290 k-points): 15 s on 16 vCPUs (AMD EPYC).", "r²SCAN single point with density of states (10 atoms, 84 k-points, 672-point k-mesh for the density of states): 40 s on 16 vCPUs (Intel Xeon).", "r²SCAN+SOC single point with density of states (10 atoms, 84 k-points, 672-point k-mesh for the density of states): 23 s on 16 vCPUs (AMD EPYC).", "Together these used 48 vCPU-minutes."]}}